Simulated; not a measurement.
{"series": "Al(CH3CH(CH3)O)I2* → Al(CH3CH(CH3)O)I* + I*, on the clean faces of conductors", "what_changes": "the face", "about": "These values are gathered from the members' own records, and the series may have further members that aren't given here. A pair of members is compared in the methods that have both. The methods disagree on it if two put it in opposite orders, each by more than any stated margin, and it's otherwise too close to tell if one is within that margin. Signs are counted likewise. A percentage is null where the mean size is within the margin. Agreement between methods doesn't show that they're right.", "quantities": [{"quantity": "the reaction's energy, in eV", "methods_and_checks": ["Plane-wave PAW DFT. rev-vdW-DF2 made the structures and vibrations, from starts that learned potentials proposed, and r²SCAN+rVV10, optB88-vdW and RPBE are single points on those structures. optB88-vdW is close kin to rev-vdW-DF2, so their agreement shows little, and RPBE has no dispersion, so it binds large fragments too weakly. A star marks what is adsorbed. Each fragment is alone in its cell on a clean face, where a film that grows is crowded and rough. Energies are electronic, with no zero-point energy unless they say so. Against 9 binding energies of H, O and small molecules on Ru, Rh and Ir, derived from measurements, the mean absolute error was 0.33 eV (29% of the mean size) in rev-vdW-DF2, 0.49 (43%) in r²SCAN+rVV10, 0.33 (29%) in optB88-vdW and 0.29 (25%) in RPBE. In rev-vdW-DF2, all of them were too strong. RPBE's error is mostly that of NH₃ and two alkanes, which it binds too weakly or not at all. In rev-vdW-DF2, 7 differences between them of over 0.2 eV (0.61 on average) were 25% off, and 100% had the right sign. So rev-vdW-DF2 missed our pass mark (0.2 eV and 25%, with differences under 50% off and 85% right in sign). Trends between faces are barely tested. No measured case had a halogen, a precursor or a large ligand, or was on Mo or a compound. In all 26 whole reactions that were checked against tabulated enthalpies (of metal halides, carbonyls and RuO₄), all four methods put the way from the gaseous precursor to the film too far uphill, by a mean 1.6 to 1.9 eV a molecule (47% to 57% of the mean size). Their spread doesn't show this error, and how it's shared among the steps is unknown."], "members": [{"member": "Al₃Ti(110)", "rev-vdW-DF2": 0.18, "r²SCAN+rVV10": 0.17, "optB88-vdW": 0.19, "RPBE": -0.01}, {"member": "γ-TiAl(110)", "rev-vdW-DF2": 0.16, "r²SCAN+rVV10": 0.19, "optB88-vdW": 0.17, "RPBE": 0.01}], "agreement": {"margin": 0.05, "all methods but RPBE": {"on_each_member's_sign": {"agree": 2, "disagree": 0}, "on_each_pair's_order": {"agree": 0, "disagree": 0, "too_close_to_tell": 1}}, "all methods": {"on_each_member's_sign": {"agree": 0, "disagree": 0, "too_close_to_tell": 2}, "on_each_pair's_order": {"agree": 0, "disagree": 0, "too_close_to_tell": 1}}, "r²SCAN+rVV10 against rev-vdW-DF2": {"on_each_member's_sign": {"agree": 2, "disagree": 0}, "on_each_pair's_order": {"agree": 0, "disagree": 0, "too_close_to_tell": 1}, "mean_difference": 0.01, "mean_absolute_difference_as_percent_of_the_mean_size": 11.8, "mean_absolute_difference_in_changes_between_members_as_percent_of_their_mean_size": null}, "optB88-vdW against rev-vdW-DF2": {"on_each_member's_sign": {"agree": 2, "disagree": 0}, "on_each_pair's_order": {"agree": 0, "disagree": 0, "too_close_to_tell": 1}, "mean_difference": 0.01, "mean_absolute_difference_as_percent_of_the_mean_size": 5.9, "mean_absolute_difference_in_changes_between_members_as_percent_of_their_mean_size": null}, "RPBE against rev-vdW-DF2": {"on_each_member's_sign": {"agree": 0, "disagree": 0, "too_close_to_tell": 2}, "on_each_pair's_order": {"agree": 0, "disagree": 0, "too_close_to_tell": 1}, "mean_difference": -0.17, "mean_absolute_difference_as_percent_of_the_mean_size": 100.0, "mean_absolute_difference_in_changes_between_members_as_percent_of_their_mean_size": null}}}, {"quantity": "the barrier, as the rise from the reactants to the highest of them, the top and the products, in eV", "methods_and_checks": ["Plane-wave PAW DFT. rev-vdW-DF2 made the structures and vibrations, from starts that learned potentials proposed, and r²SCAN+rVV10, optB88-vdW and RPBE are single points on those structures. optB88-vdW is close kin to rev-vdW-DF2, so their agreement shows little, and RPBE has no dispersion, so it binds large fragments too weakly. A star marks what is adsorbed. Each fragment is alone in its cell on a clean face, where a film that grows is crowded and rough. Energies are electronic, with no zero-point energy unless they say so. Against 15 barriers of small molecules on Ru, Rh, Ir and NiAl, derived from measurements (three are those of functionals that match molecular beams, one of them RPBE), the mean absolute error was 0.41 eV (46% of the mean size) in rev-vdW-DF2, 0.50 (55%) in r²SCAN+rVV10, 0.35 (39%) in optB88-vdW and 0.16 (18%) in RPBE. On average rev-vdW-DF2 put the 7 from the gas 0.56 eV (77%) too low, the 5 splittings on the surface 0.29 eV (31%) too low and the 3 recombinations 0.28 eV (22%) too high. In rev-vdW-DF2, 29 differences between them of over 0.2 eV (0.87 on average) were 58% off, and 86% had the right sign. So rev-vdW-DF2 missed our pass mark (0.2 eV and 25%, with differences under 50% off and 85% right in sign). RPBE met it. Trends between faces are barely tested. No measured case had a halogen, a precursor or a large ligand, or was on Mo or a silicide. In all 26 whole reactions that were checked against tabulated enthalpies (of metal halides, carbonyls and RuO₄), all four methods put the way from the gaseous precursor to the film too far uphill, by a mean 1.6 to 1.9 eV a molecule (47% to 57% of the mean size). Their spread doesn't show this error, and how it's shared among the steps is unknown."], "members": [{"member": "Al₃Ti(110)", "rev-vdW-DF2": 0.18, "r²SCAN+rVV10": 0.17, "optB88-vdW": 0.19, "RPBE": 0.1}, {"member": "γ-TiAl(110)", "rev-vdW-DF2": 0.16, "r²SCAN+rVV10": 0.19, "optB88-vdW": 0.17, "RPBE": 0.08}], "agreement": {"margin": 0.05, "all methods but RPBE": {"on_each_member's_sign": {"agree": 2, "disagree": 0}, "on_each_pair's_order": {"agree": 0, "disagree": 0, "too_close_to_tell": 1}}, "all methods": {"on_each_member's_sign": {"agree": 2, "disagree": 0}, "on_each_pair's_order": {"agree": 0, "disagree": 0, "too_close_to_tell": 1}}, "r²SCAN+rVV10 against rev-vdW-DF2": {"on_each_member's_sign": {"agree": 2, "disagree": 0}, "on_each_pair's_order": {"agree": 0, "disagree": 0, "too_close_to_tell": 1}, "mean_difference": 0.01, "mean_absolute_difference_as_percent_of_the_mean_size": 11.8, "mean_absolute_difference_in_changes_between_members_as_percent_of_their_mean_size": null}, "optB88-vdW against rev-vdW-DF2": {"on_each_member's_sign": {"agree": 2, "disagree": 0}, "on_each_pair's_order": {"agree": 0, "disagree": 0, "too_close_to_tell": 1}, "mean_difference": 0.01, "mean_absolute_difference_as_percent_of_the_mean_size": 5.9, "mean_absolute_difference_in_changes_between_members_as_percent_of_their_mean_size": null}, "RPBE against rev-vdW-DF2": {"on_each_member's_sign": {"agree": 2, "disagree": 0}, "on_each_pair's_order": {"agree": 0, "disagree": 0, "too_close_to_tell": 1}, "mean_difference": -0.08, "mean_absolute_difference_as_percent_of_the_mean_size": 47.1, "mean_absolute_difference_in_changes_between_members_as_percent_of_their_mean_size": null}}}]}